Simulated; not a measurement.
{"series": "V on Si's site in 4H-SiC, at each charge, as a scatterer of heat", "what_changes": "the charge", "about": "These values are gathered from the members' own records, and the series may have further members that aren't given here. A pair of members is compared in the methods that have both. The methods disagree on it if two put it in opposite orders, each by more than any stated margin, and it's otherwise too close to tell if one is within that margin. Signs are counted likewise. A percentage is null where the mean size is within the margin. Agreement between methods doesn't show that they're right.", "quantities": [{"quantity": "the thermal resistivity that 1e20 defects per cm³ add at 300 K, in m K/kW", "methods_and_checks": ["Each value is from VASP's force constants in that method, our T-matrix for one defect, and phono3py's Boltzmann equation, with our own sum over the three lowest branches. HSE06 and PBEsol take part of their force constants from r²SCAN, so the three aren't independent. Scattering by free carriers is left out, and for dopants that give them the measured added resistivity is typically four times r²SCAN's. For other impurities r²SCAN's is typically off by a factor of 1.6, either way. Both missed our pass mark of 1.5. Defects nearly always lower the conductivity, so the tally of signs says little here."], "members": [{"member": "a charge of +1", "note": "It's at 2a (0, 0, 0).", "r²SCAN": 1.82, "HSE06": 1.75, "PBEsol": 2.03}, {"member": "a charge of 0", "note": "It's rough in r²SCAN and HSE06, for a reason that its own record gives. It's at 2a (0, 0, 0).", "r²SCAN": 2.36, "HSE06": 2.39}, {"member": "a charge of −1", "note": "It's at 2a (0, 0, 0).", "r²SCAN": 2.39, "HSE06": 2.31, "PBEsol": 2.84}], "agreement": {"all methods": {"on_each_member's_sign": {"agree": 3, "disagree": 0}, "on_each_pair's_order": {"agree": 2, "disagree": 1}}, "HSE06 against r²SCAN": {"on_each_member's_sign": {"agree": 3, "disagree": 0}, "on_each_pair's_order": {"agree": 2, "disagree": 1}, "mean_difference": -0.04, "mean_absolute_difference_as_percent_of_the_mean_size": 2.7, "mean_absolute_difference_in_changes_between_members_as_percent_of_their_mean_size": 19.3}, "PBEsol against r²SCAN": {"on_each_member's_sign": {"agree": 2, "disagree": 0}, "on_each_pair's_order": {"agree": 1, "disagree": 0}, "mean_difference": 0.33, "mean_absolute_difference_as_percent_of_the_mean_size": 15.7, "mean_absolute_difference_in_changes_between_members_as_percent_of_their_mean_size": 42.1}}}, {"quantity": "the fall in the conductivity, as a mean over directions, at 300 K with 1e20 defects per cm³, in per cent", "methods_and_checks": ["Each value is from VASP's force constants in that method, our T-matrix for one defect, and phono3py's Boltzmann equation, with our own sum over the three lowest branches. HSE06 and PBEsol take part of their force constants from r²SCAN, so the three aren't independent. Scattering by free carriers is left out, and for dopants that give them the measured added resistivity is typically four times r²SCAN's. For other impurities r²SCAN's is typically off by a factor of 1.6, either way. Both missed our pass mark of 1.5. Defects nearly always lower the conductivity, so the tally of signs says little here."], "members": [{"member": "a charge of +1", "note": "It's at 2a (0, 0, 0).", "r²SCAN": 42.8, "HSE06": 44.3, "PBEsol": 45.6}, {"member": "a charge of 0", "note": "It's rough in r²SCAN and HSE06, for a reason that its own record gives. It's at 2a (0, 0, 0).", "r²SCAN": 49.3, "HSE06": 52.0}, {"member": "a charge of −1", "note": "It's at 2a (0, 0, 0).", "r²SCAN": 49.6, "HSE06": 51.1, "PBEsol": 54.1}], "agreement": {"margin": 1.0, "all methods": {"on_each_member's_sign": {"agree": 3, "disagree": 0}, "on_each_pair's_order": {"agree": 2, "disagree": 0, "too_close_to_tell": 1}}, "HSE06 against r²SCAN": {"on_each_member's_sign": {"agree": 3, "disagree": 0}, "on_each_pair's_order": {"agree": 2, "disagree": 0, "too_close_to_tell": 1}, "mean_difference": 1.9, "mean_absolute_difference_as_percent_of_the_mean_size": 4.0, "mean_absolute_difference_in_changes_between_members_as_percent_of_their_mean_size": 17.6}, "PBEsol against r²SCAN": {"on_each_member's_sign": {"agree": 2, "disagree": 0}, "on_each_pair's_order": {"agree": 1, "disagree": 0}, "mean_difference": 3.65, "mean_absolute_difference_as_percent_of_the_mean_size": 7.9, "mean_absolute_difference_in_changes_between_members_as_percent_of_their_mean_size": 25.0}}}, {"quantity": "the guest's mean stiffness against being moved alone, as a change in per cent from that of the atom that it replaces", "methods_and_checks": ["Each value is from VASP's force constants in that method, our T-matrix for one defect, and phono3py's Boltzmann equation, with our own sum over the three lowest branches. HSE06 and PBEsol take part of their force constants from r²SCAN, so the three aren't independent. Scattering by free carriers is left out, and for dopants that give them the measured added resistivity is typically four times r²SCAN's. For other impurities r²SCAN's is typically off by a factor of 1.6, either way. Both missed our pass mark of 1.5."], "members": [{"member": "a charge of +1", "note": "It's at 2a (0, 0, 0).", "r²SCAN": 4.0, "HSE06": 3.0, "PBEsol": 4.0}, {"member": "a charge of 0", "note": "It's rough in r²SCAN and HSE06, for a reason that its own record gives. It's at 2a (0, 0, 0).", "r²SCAN": -18.0, "HSE06": -18.0}, {"member": "a charge of −1", "note": "It's at 2a (0, 0, 0).", "r²SCAN": -28.0, "HSE06": -27.0, "PBEsol": -33.0}], "agreement": {"margin": 2.0, "all methods": {"on_each_member's_sign": {"agree": 3, "disagree": 0}, "on_each_pair's_order": {"agree": 3, "disagree": 0}}, "HSE06 against r²SCAN": {"on_each_member's_sign": {"agree": 3, "disagree": 0}, "on_each_pair's_order": {"agree": 3, "disagree": 0}, "mean_difference": 0.0, "mean_absolute_difference_as_percent_of_the_mean_size": 4.0, "mean_absolute_difference_in_changes_between_members_as_percent_of_their_mean_size": 6.2}, "PBEsol against r²SCAN": {"on_each_member's_sign": {"agree": 2, "disagree": 0}, "on_each_pair's_order": {"agree": 1, "disagree": 0}, "mean_difference": -2.5, "mean_absolute_difference_as_percent_of_the_mean_size": 15.6, "mean_absolute_difference_in_changes_between_members_as_percent_of_their_mean_size": 15.6}}}]}